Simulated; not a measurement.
{"formula": "C13H10N2O3", "space_group": "P-1", "property": "orbital make-up of the electronic states", "method": {"name": "r²SCAN+rVV10, with Löwdin's projections of the states", "program": "our DFT code", "known_error": "In our tests on 61 crystals, our DFT code and VASP agreed within 0.05 eV on a centre and 1 point on a share nine times in ten, but another choice of orbitals often changes a share by 10 to 60% of itself, and typically moves a centre by 0.1 eV, or by 0.3 for an early metal's d and 0.7 for a metal's p."}, "notes": ["Our DFT code projects the states on free atoms' orbitals, made orthogonal by Löwdin's method, and our own script averages over energy, so counts and shares are approximate.", "A shell's centre is the mean energy of the middle 80% of its filled states, over all its element's atoms, and its marks are the means around their 10% and 90% points. Its count includes its share of the bonds, so a formally empty shell has one too.", "Energies are from the valence-band top, and states are counted down to −12 eV. A shell may have gaps between its marks, so its centre is a mean and needn't be a level. Weight in a distant band can pull a mark far out, and the centre too.", "The shares of the highest filled and the lowest empty state are means over any states that are degenerate with them. Those within 0.3 eV can differ, since a flatter band nearby can outweigh that state.", "The rest of the states lies in shells that aren't named, such as most elements' outer s, or in no orbital, as between the atoms."], "caution": "Some of these results are doubtful; see the notes after them.", "values": {"filled_shells": {"C 2p": {"electrons_per_atom": 2.7, "centre_eV": -5.37, "lower_mark_eV": -9.9, "upper_mark_eV": -1.2}, "H 1s": {"electrons_per_atom": 0.7, "centre_eV": -6.63, "lower_mark_eV": -10.3, "upper_mark_eV": -4.3}, "O 2p": {"electrons_per_atom": 4.3, "centre_eV": -4.78, "lower_mark_eV": -9.2, "upper_mark_eV": -1.3}, "N 2p": {"electrons_per_atom": 3.6, "centre_eV": -4.5, "lower_mark_eV": -9.4, "upper_mark_eV": -1.2}}, "shares_within_0.3_eV_of_the_valence_band_top_percent": {"C 2p": 94, "N 2p": 2, "H 1s": 2, "O 2p": 1, "the rest": 1}, "shares_within_0.3_eV_of_the_conduction_band_bottom_percent": {"C 2p": 77, "N 2p": 12, "O 2p": 8, "the rest": 3}, "shares_of_the_highest_filled_state_percent": {"C 2p": 93, "N 2p": 3, "H 1s": 2, "O 2p": 1, "the rest": 1}, "shares_of_the_lowest_empty_state_percent": {"C 2p": 77, "N 2p": 10, "O 2p": 9, "the rest": 3}}, "structure": {"cell": {"a": 5.132, "b": 9.298, "c": 11.124, "alpha": 92.47, "beta": 92.69, "gamma": 94.84}, "sites": [["C", "2i", 0.0077, 0.2569, 0.0685], ["C", "2i", 0.0259, 0.0992, 0.6869], ["C", "2i", 0.0231, 0.2127, 0.9492], ["C", "2i", 0.1959, 0.6507, 0.9268], ["C", "2i", 0.1895, 0.1171, 0.8981], ["C", "2i", 0.1977, 0.0649, 0.7819], ["C", "2i", 0.2268, 0.4475, 0.6222], ["C", "2i", 0.2907, 0.6431, 0.043], ["C", "2i", 0.3754, 0.4568, 0.3135], ["C", "2i", 0.3985, 0.962, 0.7546], ["C", "2i", 0.4531, 0.4134, 0.6777], ["C", "2i", 0.4341, 0.2016, 0.3949], ["C", "2i", 0.4916, 0.6468, 0.6348], ["H", "2i", 0.0444, 0.387, 0.5942], ["H", "2i", 0.1325, 0.2218, 0.1404], ["H", "2i", 0.1778, 0.4428, 0.2752], ["H", "2i", 0.2675, 0.5974, 0.8483], ["H", "2i", 0.2441, 0.9216, 0.5795], ["H", "2i", 0.2408, 0.1686, 0.353], ["H", "2i", 0.3306, 0.0784, 0.9623], ["H", "2i", 0.4439, 0.5864, 0.0841], ["H", "2i", 0.422, 0.195, 0.4923], ["H", "2i", 0.4961, 0.3085, 0.7071], ["O", "2i", 0.1616, 0.7245, 0.1196], ["O", "2i", 0.247, 0.5896, 0.5954], ["O", "2i", 0.433, 0.0632, 0.1686], ["N", "2i", 0.103, 0.8795, 0.398], ["N", "2i", 0.3819, 0.8994, 0.6428]], "relaxed_in": "r²SCAN+rVV10", "starting_structure": "a measured one from the Crystallography Open Database"}, "ground_state": {"method": "r²SCAN+rVV10", "program": "our DFT code", "energy_above_hull_meV_per_atom": 308, "magnetic_order": "none"}, "notes_on_the_results": {"notes": ["What a shell has below the lowest energy that is counted, as in the 2s bands of N, O and F, is left out, so its count can be short. That limit may run through a band here, so the marks and centres of H 1s may depend on it.", "The remaining notes are on the crystal's structure and ground state.", "Its volume ends 8% smaller than in the measured structure from which it began. The calculation leaves out thermal and zero-point expansion.", "In our tests on crystals of molecules, so narrow a gap in r²SCAN+rVV10 was typically 25 to 40% narrower than HSE06's, which may itself be too narrow."]}, "run_times": {"this_property": ["Our DFT code, r²SCAN+rVV10 single point with density of states (56 atoms, 45 k-points, 330-point k-mesh for the density of states): 2.8 min on 16 vCPUs (Intel Xeon)."]}}